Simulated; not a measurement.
{"formula": "CuFe2Rh3S8", "space_group": "R3m", "property": "Raman spectrum", "method": {"name": "harmonic modes at Γ, from force constants by displacements in r²SCAN", "program": "The DFT code, with our own scripts for the modes and their symmetries", "known_error": "In our tests on 11 magnets with a gap, ten of them with a U, half of 62 measured Raman lines were met within 1.2%, and nine in ten within 3.8%."}, "notes": ["Only a few kinds of bond are examined in naming a mode's motion, so it may also stretch others.", "Scattering by magnons is left out.", "The remaining notes are on the crystal's structure and ground state.", "r²SCAN's large moments can open a gap in a chalcogenide or pnictide of Fe, Co or Ni that is really a metal, as FeSe is, though a real gap may also be over twice as wide.", "r²SCAN can choose the wrong magnetic order, or give one to a crystal that really has none."], "caution": "The crystal's structure or ground state is in some doubt; see the notes after the results.", "structure": {"cell": {"a": 7.048, "c": 16.638}, "sites": [["Cu", "3a", 0, 0, 0], ["Fe", "3a", 0, 0, 0.2424], ["Fe", "3a", 0, 0, 0.6398], ["Rh", "9b", 0.168, 0.832, 0.4563], ["S", "3a", 0, 0, 0.3821], ["S", "3a", 0, 0, 0.8636], ["S", "9b", 0.1601, 0.8399, 0.7129], ["S", "9b", 0.1785, 0.8215, 0.205]], "relaxed_in": "r²SCAN", "starting_structure": "a calculated one from the Alexandria database"}, "values": {"lines_allowed_by_symmetry": 23, "strongest_line_cm-1": null, "strongest_line_percent_of_area": null, "strongest_line_efficiency_1e-9_per_cm_per_sr": null, "total_efficiency_1e-9_per_cm_per_sr": null, "lines": [{"frequency_cm-1": 101, "symmetry": "E", "kinetic_energy_and_motion": "Fe 39%, Cu 25%, S 19%"}, {"frequency_cm-1": 121, "symmetry": "A1", "kinetic_energy_and_motion": "Cu 60%, Fe 27%"}, {"frequency_cm-1": 127, "symmetry": "E", "kinetic_energy_and_motion": "Rh 53%, S 27%"}, {"frequency_cm-1": 143, "symmetry": "A1", "kinetic_energy_and_motion": "Fe 67%, S 15%, Cu 15%"}, {"frequency_cm-1": 145, "symmetry": "E", "kinetic_energy_and_motion": "Fe 46%, S 26%, Cu 20%"}, {"frequency_cm-1": 169, "symmetry": "E", "kinetic_energy_and_motion": "Rh 37%, Cu 26%, Fe 18%"}, {"frequency_cm-1": 189, "symmetry": "A1", "kinetic_energy_and_motion": "Fe 53%, Rh 32%"}, {"frequency_cm-1": 209, "symmetry": "E", "kinetic_energy_and_motion": "Rh 72%"}, {"frequency_cm-1": 227, "symmetry": "A1", "kinetic_energy_and_motion": "Rh 80%"}, {"frequency_cm-1": 235, "symmetry": "E", "kinetic_energy_and_motion": "S 76%, Fe 16%"}, {"frequency_cm-1": 275, "symmetry": "E", "kinetic_energy_and_motion": "S 94%"}, {"frequency_cm-1": 281, "symmetry": "A1", "kinetic_energy_and_motion": "S 73%, Rh 21%; stretches Fe–S"}, {"frequency_cm-1": 291, "symmetry": "E", "kinetic_energy_and_motion": "S 79%, Rh 16%"}, {"frequency_cm-1": 304, "symmetry": "A1", "kinetic_energy_and_motion": "S 81%"}, {"frequency_cm-1": 307, "symmetry": "E", "kinetic_energy_and_motion": "S 89%"}, {"frequency_cm-1": 321, "symmetry": "E", "kinetic_energy_and_motion": "S 82%"}, {"frequency_cm-1": 335, "symmetry": "E", "kinetic_energy_and_motion": "S 75%; stretches Fe–S"}, {"frequency_cm-1": 336, "symmetry": "A1", "kinetic_energy_and_motion": "S 81%, Fe 16%; stretches Fe–S"}, {"frequency_cm-1": 349, "symmetry": "A1", "kinetic_energy_and_motion": "S 95%"}, {"frequency_cm-1": 352, "symmetry": "E", "kinetic_energy_and_motion": "S 78%; stretches Fe–S"}, {"frequency_cm-1": 364, "symmetry": "A1", "kinetic_energy_and_motion": "S 95%; stretches Fe–S"}, {"frequency_cm-1": 381, "symmetry": "E", "kinetic_energy_and_motion": "S 86%; stretches Cu–S and Fe–S"}, {"frequency_cm-1": 409, "symmetry": "A1", "kinetic_energy_and_motion": "S 96%; stretches Cu–S and Fe–S"}], "optical_modes_by_where_symmetry_allows_them": {"Raman and infrared": "10A1 + 13E", "neither Raman nor infrared": "3A2"}}, "ground_state": {"method": "r²SCAN", "program": "dft", "energy_above_hull_meV_per_atom": 11, "magnetic_order": "ferrimagnetic"}, "notes_on_the_results": {"notes": ["The lines' areas aren't calculated. The DFT code gives a magnet's only in a GGA, and in PBEsol without a U this one has no gap, or almost none.", "A separate calculation of its harmonic spectrum, by frozen waves, found no imaginary mode at its own wavevectors.", "The remaining notes are on the crystal's structure and ground state.", "The crystal's relaxation moved far from the starting structure."]}, "run_times": {"this_property": ["r²SCAN finite-difference Γ-point phonons with their ground state (14 atoms, 196 k-points, spin-polarised): 12 min on 16 vCPUs (Intel Xeon).", "PBEsol single point (14 atoms, 50 k-points, spin-polarised): 18 s on 4 vCPUs (Intel Xeon).", "Together these used 3.2 vCPU-hours."]}}